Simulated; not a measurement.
{"formula": "Sr2ScTaO6", "space_group": "P2_1/c", "property": "spin–orbit splittings at the band edges", "method": {"name": "r²SCAN with spin–orbit coupling", "program": "dft", "known_error": "In our tests on 11 semiconductors with no atom heavier than tellurium, r²SCAN's split-off energies were typically 5% under the measured ones (in Carrier and Wei, arXiv:cond-mat/0403409), while its gaps are usually too narrow, and its spin splittings have had only one test against measurement (Sakano et al., arXiv:1205.3005)."}, "notes": ["The bands, and so the gap, were made self-consistent with spin–orbit coupling, with no atom moved.", "The crystal has an inversion, which with time reversal keeps every level twofold, so no band's spins are split.", "Coordinates of k are in the reciprocal axes of the conventional cell.", "The remaining notes are on the crystal's structure and ground state.", "In a wide-gap oxide of Ti, V, Nb, Ta, Mo or W, the gap in r²SCAN is typically 0 to 15% below the measured edge of absorption, by our tests."], "caution": "Some of these results are doubtful; see the notes after them.", "structure": {"cell": {"a": 5.703, "b": 5.704, "c": 9.862, "beta": 125.28}, "sites": [["Sr", "4e", 0.2539, 0.0201, 0.7499], ["Sc", "2a", 0, 0, 0], ["Ta", "2d", 0.5, 0, 0.5], ["O", "4e", 0.197, 0.0098, 0.2569], ["O", "4e", 0.2619, 0.7173, 0.0309], ["O", "4e", 0.3153, 0.2299, 0.0316]], "relaxed_in": "r²SCAN", "starting_structure": "a calculated one from the Materials Project"}, "values": {"r²SCAN_gap_without_the_coupling_eV": 4.03, "r²SCAN_gap_with_the_coupling_eV": 3.97, "valence_top_at": "zone-boundary point k = (0.5, 0.5, −0.5)", "conduction_bottom_at": "Γ", "valence_spin_splitting_meV": 0, "valence_spin_splitting_coefficient_α_eV_Å": 0, "conduction_spin_splitting_meV": 0, "conduction_spin_splitting_coefficient_α_eV_Å": 0}, "ground_state": {"method": "r²SCAN", "program": "dft", "energy_above_hull_meV_per_atom": 0, "magnetic_order": "none"}, "notes_on_the_results": {"notes": ["Without the coupling, the conduction edge at Γ has three levels within 57 meV. With it, the second pair of levels there lies 30 meV higher than the first, and the third 217 meV higher. The closest fit to one threefold level has a split-off energy of 198 meV, with the reverse of the coupling's sign in p orbitals. That doesn't count as a value, since without the coupling another level lies only 209 meV beyond them, and may be among those pairs.", "Without the coupling, the valence edge isn't a threefold level that lies clear of the other bands, so it gets no split-off energy."]}, "run_times": {"this_property": ["r²SCAN+SOC single point with band energies (20 atoms, 36 k-points, with a search for the band edges over many further k-points): 16 s on 16 vCPUs (AMD EPYC)."]}}